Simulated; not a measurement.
{"property": "XPS core-level shifts at a defect", "host": "monoclinic ZrO₂", "formula": "ZrO2", "space_group": "P2_1/c", "defect": "Cl on a site of O next to Ga on a site of Zr", "symbol": "Cl_O–Ga_Zr(-2)", "charge": -2, "series": ["Core-level shifts of Cl in monoclinic ZrO₂", "Core-level shifts of Ga in monoclinic ZrO₂", "Core-level shifts of the host's atoms around a guest on a site of O next to Ga on a site of Zr in monoclinic ZrO₂"], "method": "Every value is calculated by DFT, and not measured, in the plane-wave PAW program VASP 6.6.1. The cell has 144 sites, on a lattice from r²SCAN in our DFT code, with one mean-value k-point, a cutoff of 410 eV, a finer grid for the density than usual and the PAW files Cl_GW, Ga_d_GW, O and Zr_sv. The start is the lowest state of this charge in an earlier search of many sites, shapes and spins, in r²SCAN and HSE06. Its relaxation is in the meta-GGA r²SCAN, as a closed shell. That state's bonds, charges and core levels are used to choose at most three atoms, within 5.5 Å of the defect. On that structure, r²SCAN, the screened hybrid HSE06 and the GGA PBEsol give each one's binding energy as the difference of two total energies (ΔSCF), without and with a whole core hole. Its electron leaves the cell, the valence electrons relax, and the atoms and the other core electrons are held. The hole has no spin, and there is no spin–orbit coupling. Such an energy holds a constant of the PAW file, so only its shift is given, from a reference in the same supercell. Our own code aligns each cell with the perfect one by its far atoms' core levels, and takes out the potential of a charged defect's images, as Kumagai and Oba's point charges (Phys. Rev. B 89, 195205) in the crystal's calculated static permittivity. Bader charges are from critic2, with the smooth valence density summed in the whole density's basins, so they can differ from all-electron ones. The warm-ups start from neutral atoms' density, which in a charged cell draws a harmless warning from VASP's mixer (BRMIX).", "definitions": "A positive shift is to a higher binding energy. It's that between two peaks of one sample, with one Fermi level, in the limit of few defects. A defect that moves the Fermi level also moves all the peaks together, which isn't counted. A charged defect's own potential is counted, with no screening by free carriers or by a nearby defect of the other sign. The initial-state part is from the Kohn–Sham core level in the ground state, and the screening part is the rest, which is negative where the electrons screen the hole better than at the reference. The final state is the one that an SCF with a closed shell reached, and there are no satellites, widths or intensities. Few atoms lie beside a dilute defect, so a shift doesn't show that its peak could be seen. A small v is a vacancy.", "lab_check": "This method missed its lab check, whose mark was a mean miss of 25%. On 36 shifts of a host's atom with one or two known bonds changed, r²SCAN's mean miss was 0.63 eV, or 56% of the measured shifts' mean size (59% in HSE06 and 52% in PBEsol). Of the 34 that were measured at 0.3 eV or more, it gave 33 the right sign and 1 almost no shift, but it gave the smaller shift of Si–H in silicon the wrong sign. All are lines of O, C, Si, Ge or As, so no metal's line was checked, and none was measured at a lone defect in a bulk crystal. They are of the same bond at a surface, at an interface or in a film, where its strain, screening and charge differ. Our shift was too large in 13 of the 14 where our defect was charged (mostly O–H), and too small in 15 of the 22 where it was neutral. On 6 shifts between two forms of a guest, mostly in heavily doped or implanted samples, r²SCAN's mean miss was 2.55 eV (89%), with every sign right. Most of that miss is from two shifts in SiO₂ between forms of opposite charge, which it made about 2.5 times too large.", "known_error": "In our tests in r²SCAN, a cell about twice as large moved 35 shifts at 16 charged defects by a mean 0.02 eV (1.5% of their mean size) and at most 0.08, and 12 shifts at 6 neutral ones by a mean 0.04 eV (6%) and at most 0.15, at a deep defect in silicon. A cutoff of 600 eV with harder PAW files for the light elements moved 20 shifts by a mean 0.01 eV (0.7%). Like atoms' core levels in the perfect cells differ by up to 0.04 eV, and mostly by under 0.01, so a shift of under 0.1 eV means little. Searching 61 defects again, with three times the random moves, found a lower state at 7 of their 183 stable charges (4%).", "notes": ["A list of an atom's neighbours stops at twelve or fourteen, and may skip mere contacts, so more atoms can lie within its range of lengths."], "lines": [{"line": "Cl 2p", "atom": "Cl1", "which": "the defect's own Cl", "neighbours_in_r²SCAN": "1 Ga at 2.54 Å, 4 Zr at 2.56 to 3.11 Å and 9 O at 2.75 to 3.10 Å", "Bader_charge_in_r²SCAN_e": -0.73, "against": "the line of Cl_O(+1) in the same crystal", "shift_eV": {"r²SCAN": -1.27, "HSE06": -1.35, "PBEsol": -1.2}, "agreement_between_methods": "The three methods agree on the sign. They span 0.15 eV, or 12% of their mean size.", "parts_in_r²SCAN_eV": {"initial_state": -0.99, "screening": -0.28}, "alignment_and_images_included_in_r²SCAN_eV": -0.53, "reference_sites_in_r²SCAN": [{"neighbours": "5 Zr at 2.43 to 3.29 Å and 9 O at 2.64 to 3.04 Å", "Bader_charge_e": -0.69}]}, {"line": "Ga 2p", "atom": "Ga2", "which": "the defect's own Ga", "neighbours_in_r²SCAN": "3 O at 1.89 to 2.24 Å, 1 Cl at 2.54 Å and 1 Zr at 2.87 Å", "Bader_charge_in_r²SCAN_e": 0.89, "against": "the line of Ga_Zr(-1) in the same crystal", "shift_eV": {"r²SCAN": -1.14, "HSE06": -1.21, "PBEsol": -1.01}, "agreement_between_methods": "The three methods agree on the sign. They span 0.20 eV, or 18% of their mean size.", "parts_in_r²SCAN_eV": {"initial_state": -0.54, "screening": -0.6}, "alignment_and_images_included_in_r²SCAN_eV": -0.06, "reference_sites_in_r²SCAN": [{"neighbours": "6 O at 1.93 to 2.25 Å", "Bader_charge_e": 1.99}]}, {"line": "Zr 3d", "atom": "Zr5", "which": "the Zr whose bonds the defect changes most, or one of several such, which is on or near a site of its own, 2.1 Å from the nearest part of the defect", "neighbours_in_r²SCAN": "6 O at 2.10 to 2.30 Å, 1 Ga at 2.87 Å and 1 Cl at 2.88 Å", "Bader_charge_in_r²SCAN_e": 2.54, "against": "the line of Zr in the perfect crystal", "shift_eV": {"r²SCAN": -0.66, "HSE06": -0.74, "PBEsol": -0.58}, "agreement_between_methods": "The three methods agree on the sign. They span 0.16 eV, or 24% of their mean size.", "parts_in_r²SCAN_eV": {"initial_state": -0.2, "screening": -0.46}, "alignment_and_images_included_in_r²SCAN_eV": -0.29, "reference_sites_in_r²SCAN": [{"neighbours": "7 O at 2.05 to 2.27 Å", "Bader_charge_e": 2.67}]}], "structure_in_r²SCAN": {"shape": "One Cl lies between the sites, with 1 Ga at 2.54 Å, 3 Zr at 2.56 to 2.88 Å and 8 O at 2.75 to 3.03 Å. One Ga lies between the sites, with 3 O at 1.89 to 2.24 Å, 1 Cl at 2.54 Å and 1 Zr at 2.87 Å. A 7-fold site of Zr is empty, 1.93 Å from the Cl and 1.50 Å from the Ga. A 3-fold site of O is empty, 1.05 Å from the Cl and 1.95 Å from the Ga. The two empty sites are 2.05 Å apart. Those two atoms are 2.54 Å apart. The empty site of O is of kind 2 of 2, which has 3 Zr at 2.05 to 2.16 Å in the perfect crystal.", "largest_force_eV_per_Å": 0.03, "triplet_above_the_closed_shell_at_this_structure_and_k_point_eV": 1.82, "nearest_and_most_shifted_atoms": {"columns": "atom, x, y and z (Å from the defect's middle), Bader charge (e), and initial-state shift (eV; Cl 2p, Ga 2p, O 1s and Zr 3d) from its own site in the perfect crystal, or for one of the defect's own atoms from its reference", "rows": ["Cl1 -0.060 1.029 -0.639 -0.73 -0.99", "Ga2 -0.155 -1.081 0.768 +0.89 -0.54", "O3 -1.065 -1.829 -0.715 -1.30 -0.16", "O4 1.360 -2.283 1.039 -1.35 -0.25", "Zr5 0.307 1.365 2.200 +2.54 -0.20", "O6 -1.374 -2.605 1.876 -1.35 +0.08", "Zr7 -2.372 1.976 -0.058 +2.60 -0.06", "O8 1.914 -2.408 -1.696 -1.29 -0.80", "O9 -1.423 2.484 1.768 -1.32 -0.12", "O10 2.531 0.535 -1.611 -1.31 -1.05", "O11 2.037 0.477 1.376 -1.32 -0.78", "O12 0.137 -0.329 -3.043 -1.25 -0.82", "Zr13 1.166 1.414 -3.069 +2.63 -0.46", "O14 -1.159 3.553 -0.680 -1.30 -0.27", "O15 1.773 3.013 -1.648 -1.36 -0.52", "O16 -1.115 0.204 3.227 -1.31 -0.42", "Zr17 2.892 1.814 -0.040 +2.67 -0.52", "Zr18 3.294 -1.140 -2.605 +2.67 -0.51", "Zr19 1.143 -3.787 -3.022 +2.65 -0.48"]}, "references": {"Cl_O(+1)": "One Cl lies 0.67 Å from a 3-fold site of O, with 3 Zr at 2.43 to 2.63 Å and 9 O at 2.64 to 3.04 Å. The site of O that holds Cl is of kind 2 of 2, which has 3 Zr at 2.05 to 2.16 Å in the perfect crystal.", "Ga_Zr(-1)": "One Ga lies on a 7-fold site of Zr, with 6 O at 1.93 to 2.25 Å."}, "primitive_cell_Å": ["5.1534 0.0000 -0.0098", "0.0000 5.2249 0.0000", "-0.8617 0.0000 5.2606"], "supercell_matrix": [[-1, -2, -1], [1, -2, 1], [-2, 1, 1]], "nearest_image_Å": 12.5}, "run_times": ["r²SCAN relaxation in VASP, with core levels and a triplet's single point, 3 runs (144 atoms): 1,064 to 1,834 s each on 16 vCPUs (AMD EPYC, Intel Xeon).", "r²SCAN relaxation of the perfect cell in VASP, with core levels (144 atoms): 244 s on 16 vCPUs (Intel Xeon).", "r²SCAN single point in VASP, and its Bader charges in critic2, 4 runs (144 atoms): 287 to 560 s each on 16 vCPUs (AMD EPYC).", "r²SCAN single points without a core hole and with each, in VASP, from a semilocal warm-up, 5 runs (144 atoms): 330 to 1,821 s each on 16 vCPUs (AMD EPYC, Intel Xeon).", "HSE06 single point without a core hole, in VASP, from a semilocal warm-up, 4 runs (144 atoms): 681 to 1,337 s each on 16 vCPUs (AMD EPYC, Intel Xeon).", "HSE06 single point with a core hole, in VASP, from a semilocal warm-up, 8 runs (144 atoms): 877 to 1,268 s each on 16 vCPUs (AMD EPYC, Intel Xeon).", "PBEsol single points without a core hole and with each, in VASP, from a semilocal warm-up, 5 runs (144 atoms): 235 to 502 s each on 16 vCPUs (AMD EPYC).", "PBEsol single point without a core hole, in VASP, from a semilocal warm-up (144 atoms): 203 s on 16 vCPUs (AMD EPYC)."]}